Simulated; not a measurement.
{"formula": "CrFe4Pd", "space_group": "F-43m", "property": "magnetocrystalline anisotropy and orbital moments", "method": {"name": "r²SCAN with spin–orbit coupling, by second variation with a local stand-in for r²SCAN's exchange–correlation kernel in the spins' response", "program": "dft", "known_error": "We haven't tested its orbital moments against measurements."}, "notes": ["Orbital moments are means over a site's atoms, within atomic spheres, in second variation, and positive where parallel to the atom's spin.", "The finest k-mesh has 512 points, with 55 empty bands and a smearing of 0.1 eV.", "The remaining notes are on the crystal's structure and ground state.", "r²SCAN puts the magnetic metals Cr, Fe and Co too low in energy beside many of their compounds, so one that has been made can seem unstable, most of all where that element is among its competing phases.", "r²SCAN can give a metal moments that are too large, or that the real one lacks, and can choose the wrong order."], "values": {"anisotropy_constant_MJ_per_m3": null, "spin_magnetisation_T": 1.08, "orbital_moments_μB": {"spins along a": {"Cr": -0.012, "Fe": 0.034, "Pd": 0.032}}}, "structure": {"cell": {"a": 6.781}, "sites": [["Cr", "4a", 0, 0, 0], ["Fe", "16e", 0.6251, 0.6251, 0.6251], ["Pd", "4c", 0.25, 0.25, 0.25]], "relaxed_in": "r²SCAN", "starting_structure": "a calculated one from the Alexandria database"}, "ground_state": {"method": "r²SCAN", "program": "dft", "energy_above_hull_meV_per_atom": 87, "magnetic_order": "ferrimagnetic"}, "notes_on_the_results": {"notes": ["In the calculated order, spins are parallel out to 2.40 Å, and opposed in all of the Cr–Fe pairs at 2.81 Å. The real crystal's pattern can be another.", "Spin–orbit coupling is added to the collinear state by second variation. In r²SCAN the spin moments within atomic spheres are Cr −3.49, Fe 2.74, Pd 0.29 μB.", "The crystal and its order are cubic, so to second order in the coupling no direction is favoured. The fourth-order constant that is left isn't calculated. In a metal it is usually some hundredths of a MJ/m³, but can be much more where an atom has a large orbital moment."]}, "run_times": {"this_property": ["r²SCAN single point with force-theorem magnetic anisotropy (6 atoms, 8×8×8 k-mesh, spin-polarised): 43 s on 4 vCPUs (Intel Xeon)."]}}